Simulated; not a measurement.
{"formula": "Ca6AsN2Br3", "space_group": "C2/m", "property": "Bader charges", "method": {"name": "r²SCAN, with Bader's analysis of the density", "program": "our DFT code", "known_error": "In our tests on over 100 crystals, our DFT code's and VASP's mean charges of an element differed by 0.01 e in the median, and by about 0.3 e at most, in perchlorates, where our DFT code's match a calculation with all the electrons."}, "notes": ["A Bader charge is not an oxidation state: in a salt it's usually smaller, and in an alloy it also counts how the atoms share the space.", "Our own script averages the atoms' charges, and gives any maximum of the density on a bond between two like atoms of a non-metal or metalloid to those atoms.", "The remaining notes are on the crystal's structure and ground state.", "The gap in r²SCAN is typically 20 to 30% too narrow, by our tests."], "values": {"mean_charges_e": {"Ca": 1.44, "As": -1.98, "N": -2.05, "Br": -0.86}, "mean_basin_volumes_Å3": {"Ca": 13.9, "As": 38.4, "N": 22.7, "Br": 35.9}}, "structure": {"cell": {"a": 6.742, "b": 11.673, "c": 7.339, "beta": 107.87}, "sites": [["Ca", "4i", 0.3093, 0, 0.8156], ["Ca", "8j", 0.2472, 0.1855, 0.1849], ["As", "2a", 0, 0, 0], ["N", "4g", 0, 0.3334, 0], ["Br", "2d", 0, 0.5, 0.5], ["Br", "4h", 0, 0.1638, 0.5]], "relaxed_in": "r²SCAN", "starting_structure": "a calculated one from the Alexandria database"}, "ground_state": {"method": "r²SCAN", "program": "our DFT code", "energy_above_hull_meV_per_atom": 44, "magnetic_order": "none"}, "run_times": {"this_property": ["Our DFT code, r²SCAN single point with Bader charges (12 atoms, 180 k-points): 12 s on 16 vCPUs (Intel Xeon)."]}}